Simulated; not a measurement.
{"formula": "RbLiRuO4", "space_group": "P6_3", "property": "magnetic ground state among collinear orders", "method": {"name": "r²SCAN", "program": "dft", "known_error": "On insulators without a U in our tests, it told rightly whether a magnet has a net moment or is an antiferromagnet in 124 of 135, missed measured ordered moments by 0.4 μB on average, and gave an order to 9 of 22 that really have none. Its competing phases and elements may have used any of our builds. Put on one zero, their energies agreed within 0.13 meV per atom in nine of ten, but about one magnetic run in fifty ended in another state."}, "notes": ["The moments are spins alone, and a site's is that within a sphere whose radius is about 0.4 of its atom's shortest bond. That holds only a third to three quarters of a 4d or 5d ion's spin.", "A label such as O1 counts that element's sites, in the structure's order."], "caution": "Some of these results are doubtful; see the notes after them.", "values": {"magnetic_order": "antiferromagnetic", "kind_of_order_is_decided_in_this_method": true, "net_moment_μB_per_formula_unit": 0.0, "site_moments_μB": {"Ru": [0.8, -0.8], "O1": [0.19, -0.19], "O2": [0.17, -0.17]}, "list_of_orders": [{"order": "the ground state's order (spins opposed in none of the Ru–Ru pairs at 5.48 Å and all at 5.70 Å)", "energy_meV_per_magnetic_atom": -5.2}, {"order": "spins opposed in 2/3 of the Ru–Ru pairs at 5.48 Å and 2/3 at 5.70 Å", "energy_meV_per_magnetic_atom": -3.4}, {"order": "spins opposed in 2/3 of the Ru–Ru pairs at 5.48 Å and half at 5.70 Å", "energy_meV_per_magnetic_atom": -2.7}, {"order": "spins opposed in none of the Ru–Ru pairs at 5.48 Å and half at 5.70 Å", "energy_meV_per_magnetic_atom": -2.6}, {"order": "parallel spins", "energy_meV_per_magnetic_atom": 0}]}, "structure": {"cell": {"a": 5.476, "c": 9.474}, "sites": [["Rb", "2a", 0, 0, 0], ["Li", "2b", "1/3", "2/3", 0.1809], ["Ru", "2b", "1/3", "2/3", 0.7915], ["O", "2b", "1/3", "2/3", 0.9787], ["O", "6c", 0.0211, 0.363, 0.7358]], "relaxed_in": "r²SCAN", "starting_structure": "a calculated one from the Open Quantum Materials Database"}, "ground_state": {"method": "r²SCAN", "program": "dft", "energy_above_hull_meV_per_atom": 54}, "notes_on_the_results": {"notes": ["By their coarse meshes of k-points, the list's energies can be several meV off.", "Spins are parallel out to 5.48 Å, and opposed in all of the Ru–Ru pairs at 5.70 Å and in all at 7.90 Å. The spins form alternating (001) layers, 4.7 Å apart.", "This is the lowest state found from seven collinear starts. The list's distances and energies, per Ru, are from rougher runs with fewer k-points, on the structure relaxed from parallel spins. With the full k-points, and relaxed only where that promised a gain, this state lies 5.2 meV per Ru below parallel spins. Relaxing this order promised next to no gain, so its structure is the one to which the parallel start relaxed. The list leaves out further states, from −2.0 up.", "Without a U, the gap in r²SCAN of a compound with moments on an open d shell can be several times too narrow.", "The ground state leaves out spin–orbit coupling, which is strong on Ru, and can change or remove the moments, and with them the order and any gap."]}}